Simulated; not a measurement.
{"formula": "Sr2CuAu", "space_group": "P2_1/m", "property": "plasma frequency and Fermi velocity", "method": {"name": "r²SCAN", "program": "The DFT code and BoltzTraP2 26.3.1", "known_error": "In our tests on 28 metals, its plasma frequencies missed the measured ones by 13% in the median and were mostly too high, most of all in the magnets Fe and FeSn, at 1.7 and 2.6 times the measured."}, "notes": ["BoltzTraP2 interpolated the bands from 5096 irreducible k-points. The sums over the Fermi surface are at 300 K, without spin–orbit coupling. The plasma frequency is Drude's, unscreened. All electrons are taken to have one mean free path λ, which isn't calculated. Correlations that make electrons heavier are left out."], "values": {"plasma_frequency_eV": 4.11, "rms_fermi_velocity_1e5_m_per_s": 5.62, "resistivity_times_mean_free_path_1e-16_ohm_m2": 17.7, "lowest_plasma_frequency_eV": 3.25, "highest_plasma_frequency_eV": 4.93, "resistivity_times_mean_free_path_along_best_axis_1e-16_ohm_m2": 13.1, "resistivity_times_mean_free_path_along_worst_axis_1e-16_ohm_m2": 27.0}, "structure": {"cell": {"a": 6.161, "b": 4.526, "c": 8.79, "beta": 109.68}, "sites": [["Sr", "2e", 0.2097, 0.25, 0.4295], ["Sr", "2e", 0.7117, 0.25, 0.9299], ["Cu", "2e", 0.6601, 0.25, 0.28], ["Au", "2e", 0.155, 0.25, 0.7812]], "relaxed_in": "r²SCAN", "starting_structure": "a calculated one from the Alexandria database"}, "ground_state": {"method": "r²SCAN", "program": "dft", "energy_above_hull_meV_per_atom": 20, "magnetic_order": "none"}, "notes_on_the_results": {"notes": ["The plasma frequency is 4.93 eV along b, 3.97 along [101] and 3.25 at 20° from [10−1], with a root mean square of 4.11. On their own k-mesh, these sums have 0.59 states per eV and atom at the Fermi level.", "The resistivity times λ is 13.1 × 10⁻¹⁶ Ω m² along b, 18.0 at 2° from [101] and 27.0 at 19° from [10−1], with a harmonic mean of 17.7."]}, "run_times": {"this_property": ["r²SCAN single point with band energies, 13 runs (8 atoms, 200 k-points): from 12 s (bands at 98 k-points) to 31 s (bands at 1,274 k-points) on 16 vCPUs (AMD EPYC), summing to 4.8 min.", "BoltzTraP2, band interpolation and Boltzmann transport, 4 runs (8 atoms, 5 bands): from 5 s (98 irreducible k-points) to 18 s (1,826 irreducible k-points) on 4 vCPUs (AMD EPYC), summing to 36 s.", "BoltzTraP2, band interpolation and Boltzmann transport (8 atoms, 5 bands, 5,096 irreducible k-points): 52 s on 32 vCPUs (AMD EPYC).", "Together these used 1.8 vCPU-hours."]}}